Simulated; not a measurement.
{"formula": "Ni2NbGa", "space_group": "Fm-3m", "property": "relaxed structure and formation energy", "method": {"name": "r²SCAN", "program": "dft", "known_error": "On alloys and other crystals with few anions or none in our tests, it missed measured formation enthalpies by 0.05 eV per atom and volumes by 1.5% on average."}, "notes": ["A learned potential took the relaxation's first steps, and DFT finished it. No distortion of lower symmetry was looked for, except any that an order of spins or orbitals brings, so the crystal may be unstable against one.", "The hull is built from a list of measured and predicted phases of these elements, in the same method. Most of those were relaxed by a learned potential and then loosely by DFT, which in a few left the potential's cell as it was.", "In our tests the cohesive energies of 22 transition metals missed by 0.4 eV per atom on average, and a compound carries its elements' errors in proportion.", "The states at the Fermi level are averaged over about 0.1 eV.", "A real form can lie above another if it is made at high pressure or temperature. DFT can also misrank two forms, as r²SCAN puts rutile above anatase, and hcp Co above bcc."], "structure": {"cell": {"a": 5.934}, "sites": [["Ni", "8c", 0.25, 0.25, 0.25], ["Nb", "4a", 0, 0, 0], ["Ga", "4b", 0.5, 0.5, 0.5]], "relaxed_in": "r²SCAN", "before_relaxation": {"source": "a calculated one from the Materials Project", "space_group": "Fm-3m", "cell": {"a": 5.947}, "sites": [["Ni", "8c", 0.25, 0.25, 0.25], ["Nb", "4a", 0, 0, 0], ["Ga", "4b", 0.5, 0.5, 0.5]]}}, "values": {"formation_energy_eV_per_atom": -0.36, "energy_above_hull_meV_per_atom": 40, "cohesive_energy_eV_per_atom": 5.0, "band_gap_eV": 0.0, "states_at_fermi_level_per_eV_per_atom": 0.52, "unenhanced_sommerfeld_coefficient_mJ_per_K2_per_mol_of_atoms": 1.23, "density_g_per_cm3": 8.9, "volume_Å3_per_atom": 13.06, "magnetic_order": "none", "dimensions_of_bonding": 3, "is_polar": false, "nearest_neighbours_Å": {"Ni–Ga": 2.57, "Ni–Nb": 2.57}, "neighbours": {"Ni": "4 Ga at 2.57 Å, 4 Nb at 2.57 Å and 6 Ni at 2.97 Å", "Nb": "8 Ni at 2.57 Å and 6 Ga at 2.97 Å", "Ga": "8 Ni at 2.57 Å and 6 Nb at 2.97 Å"}, "lowest_mixture_of_other_formulas": [{"formula": "NbNiGa", "space_group": "Cmcm", "share_of_atoms": 0.6, "formation_energy_eV_per_atom": -0.422, "structure_is_from": "our own calculations"}, {"formula": "NbNi6Ga", "space_group": "P4/mmm", "share_of_atoms": 0.4, "formation_energy_eV_per_atom": -0.303, "structure_is_by_analogy": true}], "energy_above_that_mixture_meV_per_atom": 14}, "measured": ["Measurements find no magnetic order (quoted by Sreenivasa Reddy et al., arXiv:1603.01104, 2016).", "The measured superconducting critical temperature is 1.54 K (quoted by Sreenivasa Reddy et al., arXiv:1603.01104, 2016).", "The measured Sommerfeld coefficient is 6.5 mJ/K² per mole of formula units (quoted by Sreenivasa Reddy et al., arXiv:1603.01104, 2016).", "Measured: Sommerfeld coefficient 1.62 mJ/(K²·mol of atoms) (Heusler).", "Measured: Sommerfeld coefficient 1.62 mJ/(K² mol of atoms).", "Measured: band gap 0 eV (Heusler, a metal, no gap)."], "notes_on_the_results": {"notes": ["The formation energy is relative to ferromagnetic fcc Ni, bcc Nb and α-Ga.", "The crystal lies 40 meV per atom above another structure of this formula, one from Alexandria in space group P6_3/mmc. That structure has a formation energy of −0.400 eV per atom and 13.4 Å³ per atom, and is listed with 8 atoms in its primitive cell. On its own mesh of k-points, that structure's gap is zero in r²SCAN (a full calculation may find another magnetic order).", "The relaxed crystal is itself among the listed phases, one from the Materials Project, and the Materials Project or the COD lists a sample in its space group.", "No lower state came from starting with parallel or opposed spins."]}, "run_times": {"relaxation_and_ground_state": ["r²SCAN single point, 11 runs: from 1 s (4 atoms, 9×9×9 k-mesh, light settings) to 21 s (8 atoms, 432 k-points, spin-polarised, light settings) on 4 vCPUs, summing to 1.8 min.", "r²SCAN relaxation, 2 runs (4 atoms, 4 steps): 14 s (9×9×9 k-mesh) and 31 s (16×16×16 k-mesh) on 4 vCPUs (Intel Xeon).", "r²SCAN single point with band energies (4 atoms, 1,024 k-points, bands at 145 k-points): 8 s on 4 vCPUs (Intel Xeon Platinum 8488C).", "Together these used 11 vCPU-minutes."]}}